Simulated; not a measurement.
{"formula": "MgSn4", "space_group": "I4/mmm", "property": "plasma frequency and Fermi velocity", "method": {"name": "r²SCAN", "program": "The DFT code and BoltzTraP2 26.3.1", "known_error": "In our tests on 28 metals, its plasma frequencies missed the measured ones by 13% in the median and were mostly too high, most of all in the magnets Fe and FeSn, at 1.7 and 2.6 times the measured."}, "notes": ["BoltzTraP2 interpolated the bands from 349 irreducible k-points. The sums over the Fermi surface are at 300 K, without spin–orbit coupling. The plasma frequency is Drude's, unscreened. All electrons are taken to have one mean free path λ, which isn't calculated. Correlations that make electrons heavier are left out.", "The remaining notes are on the crystal's structure and ground state.", "r²SCAN puts grey tin, the reference for Sn, about 0.1 eV per atom too far below white tin, the metal (against the real difference in Mehl et al., arXiv:2010.07168). So a metal's formation energy can be about 0.1 eV too high for each Sn atom, as our fit to measured intermetallics also finds, with a wide scatter. That changes its energy above the hull only where elemental Sn is a competing phase."], "structure": {"cell": {"a": 7.088, "c": 5.828}, "sites": [["Mg", "2a", 0, 0, 0], ["Sn", "8h", 0.2955, 0.2955, 0]], "relaxed_in": "r²SCAN", "starting_structure": "a calculated one from the Alexandria database"}, "values": {"plasma_frequency_eV": 5.6, "rms_fermi_velocity_1e5_m_per_s": 12.9, "resistivity_times_mean_free_path_1e-16_ohm_m2": 21.9, "lowest_plasma_frequency_eV": 3.11, "highest_plasma_frequency_eV": 8.65, "resistivity_times_mean_free_path_along_best_axis_1e-16_ohm_m2": 10.3, "resistivity_times_mean_free_path_along_worst_axis_1e-16_ohm_m2": 49.9}, "ground_state": {"method": "r²SCAN", "program": "dft", "energy_above_hull_meV_per_atom": 131, "magnetic_order": "none"}, "notes_on_the_results": {"notes": ["The plasma frequency is 3.11 eV in the ab plane and 8.65 along c, with a root mean square of 5.60. On their own k-mesh, these sums have 0.21 states per eV and atom at the Fermi level.", "The resistivity times λ is 49.9 × 10⁻¹⁶ Ω m² in the ab plane and 10.3 along c, with a harmonic mean of 21.9."]}, "run_times": {"this_property": ["r²SCAN single point with band energies, 2 runs (5 atoms, 7×7×7 k-mesh): 17 s (bands at 59 k-points) and 25 s (bands at 138 k-points) on 4 vCPUs (Intel Xeon).", "r²SCAN single point with band energies, 3 runs (5 atoms, 7×7×7 k-mesh): from 7 s (bands at 349 k-points) to 8 s (bands at 320 k-points) on 16 vCPUs, summing to 22 s.", "BoltzTraP2, band interpolation and Boltzmann transport, 3 runs (5 atoms, 4 bands): from 9 s (59 irreducible k-points) to 12 s (349 irreducible k-points) on 4 vCPUs (AMD EPYC), summing to 30 s.", "Together these used 11 vCPU-minutes."]}}